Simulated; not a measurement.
{"formula": "Na5AgAs2", "space_group": "P6_3/mmc", "property": "electric field gradients and quadrupole couplings", "method": {"name": "r²SCAN+rVV10", "program": "dft", "known_error": "In our tests on 74 crystals, 83 quadrupole couplings of various elements lay typically 10% from the measured ones, and within 25% four times in five, though small ones can be far off."}, "notes": ["The gradients are for atoms at rest. Vzz is the tensor's principal value of largest size. A coupling is the size of eQVzz/h, for the isotope's tabulated quadrupole moment Q (Stone, IAEA, INDC(NDS)-0833, 2021). A site's number counts its element's sites in the structure's order."], "caution": "The crystal's structure or ground state is in some doubt; see the notes after the results.", "values": {"sites": {"Na1": {"Vzz_1e21_V_per_m2": 0.44, "asymmetry": 0.0, "isotope": "23Na", "quadrupole_coupling_size_MHz": 1.11, "highest_NQR_line_MHz": 0.553}, "Na2": {"Vzz_1e21_V_per_m2": 1.92, "asymmetry": 0.0, "isotope": "23Na", "quadrupole_coupling_size_MHz": 4.82, "highest_NQR_line_MHz": 2.41}, "Na3": {"Vzz_1e21_V_per_m2": -0.077, "asymmetry": 0.0, "isotope": "23Na", "quadrupole_coupling_size_MHz": 0.194, "highest_NQR_line_MHz": 0.097}, "Ag": {"Vzz_1e21_V_per_m2": -24.1, "asymmetry": 0.0}, "As": {"Vzz_1e21_V_per_m2": 5.45, "asymmetry": 0.0, "Vzz_axis": "along c (towards a neighbouring Ag)", "isotope": "75As", "quadrupole_coupling_size_MHz": 41.0, "highest_NQR_line_MHz": 20.5}}}, "structure": {"cell": {"a": 5.061, "c": 17.833}, "sites": [["Na", "2c", "1/3", "2/3", 0.25], ["Na", "4e", 0, 0, 0.1353], ["Na", "4f", "1/3", "2/3", 0.0521], ["Ag", "2d", "1/3", "2/3", 0.75], ["As", "4f", "1/3", "2/3", 0.6121]], "relaxed_in": "r²SCAN+rVV10", "starting_structure": "a calculated one from the Alexandria database"}, "ground_state": {"method": "r²SCAN+rVV10", "program": "dft", "energy_above_hull_meV_per_atom": 34, "magnetic_order": "none"}, "notes_on_the_results": {"notes": ["By Löwdin's projections, As's p orbital along the axis of Vzz holds 1.45 electrons, and the two across it 1.60 each on average. These counts move charge from anions to cations, so they compare only between sites with like neighbours, and to about 0.03 electron. In our tests an imbalance of under 0.2 electron followed the gradient poorly.", "The remaining notes are on the crystal's structure and ground state.", "At its size, the gap in r²SCAN+rVV10 is typically 20 to 40% too narrow, by our tests, and can be under half the real one."]}, "run_times": {"this_property": ["r²SCAN+rVV10 single point with electric field gradients (16 atoms, 192 k-points): 37 s on 4 vCPUs (Intel Xeon).", "r²SCAN+rVV10 single point (16 atoms, 192 k-points): 50 s on 4 vCPUs (Intel Xeon).", "Together these used 5.8 vCPU-minutes."]}}